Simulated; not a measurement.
{"formula": "Ni4Rh2Zn", "space_group": "C2/m", "property": "magnetocrystalline anisotropy and orbital moments", "method": {"name": "r²SCAN with spin–orbit coupling, in the projected form, by second variation, summed by tetrahedra, without the spins' canting", "program": "dft", "known_error": "On 20 ferromagnetic metals in our tests, given their measured structures and orders, it had the measured easy direction for 16 and the anisotropy constant within a factor of two for 10, but another order can reverse its sign. r²SCAN has no unique form for spins that can tilt. On 60 random magnets with small cells, in the DFT code but with smearing, older PAW data and coarser k-meshes, the spin–orbit part in its multicollinear form, which we trust less, differed from the projected form's by a median of 21%, and had the other sign for 6."}, "notes": ["The anisotropy field is 2K/M, the magnetic hardness is √(K/μ₀M²), and the bound on the energy product is for a coercivity as large as that field.", "The anisotropy is for 0 K, and includes the dipolar energy. We haven't tested the orbital moments against measurements.", "An element's sites are numbered as they come in the structure.", "The remaining notes are on the crystal's structure and ground state.", "r²SCAN can give a metal moments that are too large, or that the real one lacks, and can choose the wrong order."], "caution": "The crystal's structure or ground state is in some doubt; see the notes after the results.", "values": {"anisotropy_constant_MJ_per_m3": 1.07, "anisotropy_energy_meV_per_magnetic_atom": 0.093, "easy_axis": "[1 0 −0.58]", "hard_axis": "[0.37 0 1]", "direction_is_clear_of_the_k_point_error": true, "anisotropy_field_T": 4.4, "magnetic_hardness_parameter": 1.88, "bound_on_the_energy_product_kJ_per_m3": 75, "spin_magnetisation_T": 0.62, "orbital_moments_μB": {"spins along [1 0 −0.58]": {"Ni1": 0.059, "Ni2": 0.048, "Rh": 0.049}, "spins along b": {"Ni1": 0.055, "Ni2": 0.05, "Rh": 0.051}}}, "structure": {"cell": {"a": 8.137, "b": 3.606, "c": 5.75, "beta": 97.76}, "sites": [["Ni", "4i", 0.1439, 0, 0.4302], ["Ni", "4i", 0.2867, 0, 0.8516], ["Rh", "4i", 0.423, 0, 0.2845], ["Zn", "2a", 0, 0, 0]], "relaxed_in": "r²SCAN", "starting_structure": "a calculated one from the Alexandria database"}, "ground_state": {"method": "r²SCAN", "program": "dft", "energy_above_hull_meV_per_atom": 54, "magnetic_order": "ferromagnetic"}, "notes_on_the_results": {"notes": ["Spin–orbit coupling is added to the collinear state by second variation. In r²SCAN the spin moments within atomic spheres are Ni1 0.86, Ni2 0.80, Rh 0.73, Zn −0.03 μB. The magnetic atoms are taken to be those of Ni1, Ni2 and Rh.", "The easiest direction is [1 0 −0.58]. Spins along b cost 0.093 meV per magnetic atom more, and along [0.37 0 1], the hardest, 0.167. The barrier between the first two is K = 1.07 MJ/m³, to within about 0.09 from the k-points and how they are summed.", "In meV per magnetic atom, the energy along b less that along [1 0 −0.58] is made of +0.077 from spin–orbit coupling in second variation with smearing, +0.016 from removing the smearing and +0.000 from the dipolar fields between the atoms (without a sample's shape). Half the change in each element's spin–orbit energy is Ni −0.112, Rh +0.184, Zn −0.002. That splits what two elements cause together equally between them, and would add up to the first part if second order were exact.", "Orbital moments are means over a site's atoms, projected on orthogonalised (Löwdin) atomic orbitals, in second variation, and positive where parallel to the atom's spin.", "The dipolar part is summed over the spin density of the run without spin–orbit coupling. It leaves out each atom's field on itself, taking an atom to be all the points that lie nearest to it.", "In its projected form, r²SCAN sees the spin density only along the direction that is being tested, so a tilt of the spins away from that direction has no exchange field. Symmetry lets the spins cant when they lie along some of these directions. The projected form leaves out the energy of that canting, which can exceed the whole anisotropy, and reverse its sign.", "The finest k-mesh has 12,960 points. The directions' energies are summed on it by tetrahedra, which have no smearing but converge more slowly with the k-mesh. The density, the spin and orbital moments and the elements' shares have a Gaussian smearing of 0.1 eV. The PAW data and the cutoff, of 528 eV, are the defaults of the DFT code.", "The remaining notes are on the crystal's structure and ground state.", "The ground state leaves out spin–orbit coupling, which is strong on Rh, and can change or remove the moments, and with them the order and any gap."]}, "run_times": {"this_property": ["r²SCAN single point (7 atoms, 480 k-points, spin-polarised): 16 s on 8 vCPUs (Intel Xeon).", "NumPy and SciPy, dipolar sum over the spin density: 2 s on 8 vCPUs (Intel Xeon).", "r²SCAN single point with force-theorem magnetic anisotropy, continued from the converged state, 2 runs (7 atoms, 480 k-points, spin-polarised): 2.4 min (3,840-point k-mesh for the non-self-consistent bands) and 6.3 min (12,960-point k-mesh for the non-self-consistent bands) on 8 vCPUs (Intel Xeon).", "Together these used 72 vCPU-minutes."]}}